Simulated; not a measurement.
{"material": "amorphous Nd₀.₇Al₀.₃O₁.₅ on GaN", "family": "amorphous insulators on GaN and silicon carbide", "design": {"channel": "GaN", "host": "Nd", "guest": "Al", "share": 0.3, "nitrogen": 0}, "what": "one periodic stack of amorphous Nd₀.₇Al₀.₃O₁.₅ and GaN(0001), with two interfaces", "formula": "Al12Ga120Nd28H18N120O69", "method": "Quenched from the melt with the learned potential PET-MAD, and partly relaxed in r²SCAN (our DFT code) with the channel's inner planes held. The barriers use this stack's line-up, HSE06 edges for the channel, and dielectric-dependent PBE0 edges for the vibrating glass. The channel is two mirrored halves, whose backs are capped with hydrogen and face each other across a gap.", "check_against_measurements": {"summary": "Barriers for holes were compared with 18 photoemission values from three groups, mostly of simple oxides on GaN. A change of insulator within one group's values was 0.63 eV off, against 1.03 eV for predicting no change, but among the metal oxides alone it was hardly better than predicting no change. Barriers for electrons failed the same check (1.6 eV off, no better than no change), and oxynitrides, the interface's own dipole and the other properties are unchecked.", "properties": {"barrier for holes": {"bar": "missed, with an error in a change of 0.63 eV, where 0.5 was allowed and predicting no change gives 1.03", "least_change_taken_as_resolved": "0.65 eV"}}, "failed": {"barrier for electrons": "an error in a change of 1.63 eV, against a bar of 0.50 and 1.60 for predicting no change"}}, "known_limit": "Against 12 measured cases on GaN and SiC, ten of this method's conduction edges were within about 0.8 eV, as often high as low. MgO's was about 3 eV too low, and that of an oxide of Al and Ti 1.5 eV too high. So a change in the barrier for electrons between insulators was no better than predicting none. Where our DFT code holds a lanthanide's 4f shell in the core, it uses pslibrary's PAW files with an added f projector. That projector was set by agreement with VASP, so a repeat in VASP isn't wholly independent.", "caveats": ["The learned potential treated Nd as La. DFT has Nd with its 4f shell in the core, so the edges leave out any 4f levels.", "By our own rule, a cell is partly crystallised if its cations' strongest Bragg peak is over half a perfect crystal's. Glassy ones have 0.15 to 0.4 of it, and some lie between.", "The hybrid's gaps of these glasses can miss those of real films by about 2 eV either way. Silica's is 9.9 eV against a measured 8.9 (Afanas'ev and Stesmans, 2000), and MgO's barriers on GaN are 2.3 eV for holes and 0.1 for electrons, against a measured 1.2 and 2.8 (Supardan and colleagues, 2019)."], "quench_ps": 13.8, "partly_crystallised": false, "strongest_bragg_peak_of_the_cations": 0.233, "barriers_ev": {"electrons": 1.596, "holes": 0.97}, "r2scan_gap_at_one_k_point_ev": 2.376, "largest_force_left_ev_angstrom": 0.481, "structure_from_learned_potential": {"lattice_angstrom": [[9.567, 5.524, 0.0], [-9.567, 5.524, 0.0], [0.0, 0.0, 46.677]], "sites_fractional": [["Ga", 0.0017, 0.4948, 0.6022], ["Ga", 0.1666, 0.8294, 0.6057], ["Ga", 0.9974, 0.9927, 0.5983], ["Ga", 0.1685, 0.329, 0.6008], ["Ga", 0.3326, 0.6641, 0.6028], ["Ga", 0.3369, 0.1646, 0.6032], ["Ga", 0.4999, 0.5008, 0.6011], ["Ga", 0.6696, 0.8329, 0.6004], ["Ga", 0.5019, 1.0, 0.5933], ["Ga", 0.6744, 0.334, 0.6016], ["Ga", 0.8327, 0.6646, 0.5993], ["Ga", 0.8366, 0.16, 0.5998], ["N", 0.1685, 0.6657, 0.589], ["N", 0.3322, 0.9963, 0.5884], ["N", 0.1693, 0.1612, 0.5877], ["N", 0.3331, 0.4994, 0.5874], ["N", 0.5009, 0.8311, 0.588], ["N", 0.503, 0.3328, 0.5889], ["N", 0.6654, 0.6652, 0.5864], ["N", 0.832, 0.9934, 0.5852], ["N", 0.6697, 0.166, 0.5866], ["N", 0.8378, 0.4995, 0.5872], ["N", 0.0046, 0.8286, 0.587], ["N", 0.0014, 0.3295, 0.5872], ["Ga", 0.1667, 0.6669, 0.5466], ["Ga", 0.3302, 0.9992, 0.5454], ["Ga", 0.1673, 0.1664, 0.5456], ["Ga", 0.3332, 0.5, 0.5456], ["Ga", 0.4999, 0.8308, 0.5448], ["Ga", 0.5003, 0.3333, 0.5463], ["Ga", 0.6665, 0.6662, 0.545], ["Ga", 0.833, 0.9991, 0.5443], ["Ga", 0.6688, 0.1687, 0.5444], ["Ga", 0.8345, 0.5001, 0.5455], ["Ga", 0.0012, 0.8323, 0.5454], ["Ga", 0.0008, 0.3337, 0.5455], ["N", 0.0, 0.5, 0.5317], ["N", 0.1667, 0.8333, 0.5317], ["N", 0.0, 0.0, 0.5317], ["N", 0.1667, 0.3333, 0.5317], ["N", 0.3333, 0.6667, 0.5317], ["N", 0.3333, 0.1667, 0.5317], ["N", 0.5, 0.5, 0.5317], ["N", 0.6667, 0.8333, 0.5317], ["N", 0.5, 0.0, 0.5317], ["N", 0.6667, 0.3333, 0.5317], ["N", 0.8333, 0.6667, 0.5317], ["N", 0.8333, 0.1667, 0.5317], ["Ga", 0.0, 0.5, 0.4898], ["Ga", 0.1667, 0.8333, 0.4898], ["Ga", 0.0, 0.0, 0.4898], ["Ga", 0.1667, 0.3333, 0.4898], ["Ga", 0.3333, 0.6667, 0.4898], ["Ga", 0.3333, 0.1667, 0.4898], ["Ga", 0.5, 0.5, 0.4898], ["Ga", 0.6667, 0.8333, 0.4898], ["Ga", 0.5, 0.0, 0.4898], ["Ga", 0.6667, 0.3333, 0.4898], ["Ga", 0.8333, 0.6667, 0.4898], ["Ga", 0.8333, 0.1667, 0.4898], ["N", 0.1667, 0.6667, 0.4761], ["N", 0.3333, 1.0, 0.4761], ["N", 0.1667, 0.1667, 0.4761], ["N", 0.3333, 0.5, 0.4761], ["N", 0.5, 0.8333, 0.4761], ["N", 0.5, 0.3333, 0.4761], ["N", 0.6667, 0.6667, 0.4761], ["N", 0.8333, 1.0, 0.4761], ["N", 0.6667, 0.1667, 0.4761], ["N", 0.8333, 0.5, 0.4761], ["N", 0.0, 0.8333, 0.4761], ["N", 1.0, 0.3333, 0.4761], ["Ga", 0.1667, 0.6667, 0.4342], ["Ga", 0.3333, 1.0, 0.4342], ["Ga", 0.1667, 0.1667, 0.4342], ["Ga", 0.3333, 0.5, 0.4342], ["Ga", 0.5, 0.8333, 0.4342], ["Ga", 0.5, 0.3333, 0.4342], ["Ga", 0.6667, 0.6667, 0.4342], ["Ga", 0.8333, 1.0, 0.4342], ["Ga", 0.6667, 0.1667, 0.4342], ["Ga", 0.8333, 0.5, 0.4342], ["Ga", 0.0, 0.8333, 0.4342], ["Ga", 1.0, 0.3333, 0.4342], ["N", 0.0, 0.5, 0.4205], ["N", 0.1667, 0.8333, 0.4205], ["N", 0.0, 0.0, 0.4205], ["N", 0.1667, 0.3333, 0.4205], ["N", 0.3333, 0.6667, 0.4205], ["N", 0.3333, 0.1667, 0.4205], ["N", 0.5, 0.5, 0.4205], ["N", 0.6667, 0.8333, 0.4205], ["N", 0.5, 0.0, 0.4205], ["N", 0.6667, 0.3333, 0.4205], ["N", 0.8333, 0.6667, 0.4205], ["N", 0.8333, 0.1667, 0.4205], ["Ga", 0.0, 0.5, 0.3785], ["Ga", 0.1667, 0.8333, 0.3785], ["Ga", 0.0, 0.0, 0.3785], ["Ga", 0.1667, 0.3333, 0.3785], ["Ga", 0.3333, 0.6667, 0.3785], ["Ga", 0.3333, 0.1667, 0.3785], ["Ga", 0.5, 0.5, 0.3785], ["Ga", 0.6667, 0.8333, 0.3785], ["Ga", 0.5, 0.0, 0.3785], ["Ga", 0.6667, 0.3333, 0.3785], ["Ga", 0.8333, 0.6667, 0.3785], ["Ga", 0.8333, 0.1667, 0.3785], ["N", 0.1667, 0.6667, 0.3648], ["N", 0.3333, 1.0, 0.3648], ["N", 0.1667, 0.1667, 0.3648], ["N", 0.3333, 0.5, 0.3648], ["N", 0.5, 0.8333, 0.3648], ["N", 0.5, 0.3333, 0.3648], ["N", 0.6667, 0.6667, 0.3648], ["N", 0.8333, 1.0, 0.3648], ["N", 0.6667, 0.1667, 0.3648], ["N", 0.8333, 0.5, 0.3648], ["N", 0.0, 0.8333, 0.3648], ["N", 1.0, 0.3333, 0.3648], ["H", 0.3333, 1.0, 0.343], ["H", 0.1667, 0.1667, 0.343], ["H", 0.3333, 0.5, 0.343], ["H", 0.5, 0.8333, 0.343], ["H", 0.6667, 0.6667, 0.343], ["H", 0.6667, 0.1667, 0.343], ["H", 0.8333, 0.5, 0.343], ["H", 0.0, 0.8333, 0.343], ["H", 1.0, 0.3333, 0.343], ["Ga", 0.003, 0.5006, 0.01], ["Ga", 0.1654, 0.8334, 0.0018], ["Ga", 0.9958, 0.9945, 0.9979], ["Ga", 0.1688, 0.3329, 0.9991], ["Ga", 0.335, 0.6692, 1.0], ["Ga", 0.3327, 0.1637, 0.998], ["Ga", 0.5001, 0.4946, 0.0004], ["Ga", 0.6627, 0.8284, 0.0033], ["Ga", 0.5051, 0.0006, 0.9971], ["Ga", 0.6702, 0.3321, 0.9984], ["Ga", 0.8345, 0.6655, 0.0038], ["Ga", 0.8326, 0.1621, 0.9993], ["N", 0.169, 0.6676, 0.0154], ["N", 0.3373, 0.0001, 0.0126], ["N", 0.1648, 0.1635, 0.0123], ["N", 0.3352, 0.5003, 0.013], ["N", 0.4984, 0.8347, 0.0143], ["N", 0.5018, 0.3296, 0.0129], ["N", 0.6639, 0.6609, 0.0155], ["N", 0.8326, 0.9975, 0.0138], ["N", 0.6684, 0.166, 0.0129], ["N", 0.8335, 0.4968, 0.0151], ["N", 0.9996, 0.8339, 0.015], ["N", 0.0003, 0.3306, 0.0137], ["Ga", 0.1696, 0.6693, 0.0573], ["Ga", 0.3354, 0.0014, 0.0548], ["Ga", 0.1667, 0.1655, 0.0546], ["Ga", 0.3339, 0.5002, 0.0552], ["Ga", 0.4996, 0.8345, 0.0558], ["Ga", 0.4999, 0.3324, 0.0551], ["Ga", 0.6654, 0.6656, 0.0567], ["Ga", 0.8342, 0.9999, 0.0556], ["Ga", 0.6663, 0.166, 0.0549], ["Ga", 0.8307, 0.4989, 0.0572], ["Ga", 0.0005, 0.8348, 0.0562], ["Ga", 0.0, 0.33, 0.0565], ["N", 0.0, 0.5, 0.0694], ["N", 0.1667, 0.8333, 0.0694], ["N", 0.0, 0.0, 0.0694], ["N", 0.1667, 0.3333, 0.0694], ["N", 0.3333, 0.6667, 0.0694], ["N", 0.3333, 0.1667, 0.0694], ["N", 0.5, 0.5, 0.0694], ["N", 0.6667, 0.8333, 0.0694], ["N", 0.5, 0.0, 0.0694], ["N", 0.6667, 0.3333, 0.0694], ["N", 0.8333, 0.6667, 0.0694], ["N", 0.8333, 0.1667, 0.0694], ["Ga", 0.0, 0.5, 0.1113], ["Ga", 0.1667, 0.8333, 0.1113], ["Ga", 0.0, 0.0, 0.1113], ["Ga", 0.1667, 0.3333, 0.1113], ["Ga", 0.3333, 0.6667, 0.1113], ["Ga", 0.3333, 0.1667, 0.1113], ["Ga", 0.5, 0.5, 0.1113], ["Ga", 0.6667, 0.8333, 0.1113], ["Ga", 0.5, 0.0, 0.1113], ["Ga", 0.6667, 0.3333, 0.1113], ["Ga", 0.8333, 0.6667, 0.1113], ["Ga", 0.8333, 0.1667, 0.1113], ["N", 0.1667, 0.6667, 0.125], ["N", 0.3333, 1.0, 0.125], ["N", 0.1667, 0.1667, 0.125], ["N", 0.3333, 0.5, 0.125], ["N", 0.5, 0.8333, 0.125], ["N", 0.5, 0.3333, 0.125], ["N", 0.6667, 0.6667, 0.125], ["N", 0.8333, 1.0, 0.125], ["N", 0.6667, 0.1667, 0.125], ["N", 0.8333, 0.5, 0.125], ["N", 0.0, 0.8333, 0.125], ["N", 1.0, 0.3333, 0.125], ["Ga", 0.1667, 0.6667, 0.1669], ["Ga", 0.3333, 1.0, 0.1669], ["Ga", 0.1667, 0.1667, 0.1669], ["Ga", 0.3333, 0.5, 0.1669], ["Ga", 0.5, 0.8333, 0.1669], ["Ga", 0.5, 0.3333, 0.1669], ["Ga", 0.6667, 0.6667, 0.1669], ["Ga", 0.8333, 1.0, 0.1669], ["Ga", 0.6667, 0.1667, 0.1669], ["Ga", 0.8333, 0.5, 0.1669], ["Ga", 0.0, 0.8333, 0.1669], ["Ga", 1.0, 0.3333, 0.1669], ["N", 0.0, 0.5, 0.1806], ["N", 0.1667, 0.8333, 0.1806], ["N", 0.0, 0.0, 0.1806], ["N", 0.1667, 0.3333, 0.1806], ["N", 0.3333, 0.6667, 0.1806], ["N", 0.3333, 0.1667, 0.1806], ["N", 0.5, 0.5, 0.1806], ["N", 0.6667, 0.8333, 0.1806], ["N", 0.5, 0.0, 0.1806], ["N", 0.6667, 0.3333, 0.1806], ["N", 0.8333, 0.6667, 0.1806], ["N", 0.8333, 0.1667, 0.1806], ["Ga", 0.0, 0.5, 0.2226], ["Ga", 0.1667, 0.8333, 0.2226], ["Ga", 0.0, 0.0, 0.2226], ["Ga", 0.1667, 0.3333, 0.2226], ["Ga", 0.3333, 0.6667, 0.2226], ["Ga", 0.3333, 0.1667, 0.2226], ["Ga", 0.5, 0.5, 0.2226], ["Ga", 0.6667, 0.8333, 0.2226], ["Ga", 0.5, 0.0, 0.2226], ["Ga", 0.6667, 0.3333, 0.2226], ["Ga", 0.8333, 0.6667, 0.2226], ["Ga", 0.8333, 0.1667, 0.2226], ["N", 0.1667, 0.6667, 0.2363], ["N", 0.3333, 1.0, 0.2363], ["N", 0.1667, 0.1667, 0.2363], ["N", 0.3333, 0.5, 0.2363], ["N", 0.5, 0.8333, 0.2363], ["N", 0.5, 0.3333, 0.2363], ["N", 0.6667, 0.6667, 0.2363], ["N", 0.8333, 1.0, 0.2363], ["N", 0.6667, 0.1667, 0.2363], ["N", 0.8333, 0.5, 0.2363], ["N", 0.0, 0.8333, 0.2363], ["N", 1.0, 0.3333, 0.2363], ["H", 0.3333, 1.0, 0.2581], ["H", 0.1667, 0.1667, 0.2581], ["H", 0.3333, 0.5, 0.2581], ["H", 0.5, 0.8333, 0.2581], ["H", 0.6667, 0.6667, 0.2581], ["H", 0.6667, 0.1667, 0.2581], ["H", 0.8333, 0.5, 0.2581], ["H", 0.0, 0.8333, 0.2581], ["H", 1.0, 0.3333, 0.2581], ["Nd", 0.1393, 0.1248, 0.6656], ["Nd", 0.842, 0.7458, 0.7924], ["O", 0.7638, 0.284, 0.8973], ["O", 0.6422, 0.7928, 0.9646], ["O", 0.2918, 0.5831, 0.8271], ["O", 0.6633, 0.8127, 0.6416], ["Nd", 0.7935, 0.2269, 0.6713], ["O", 0.53, 0.2506, 0.8664], ["O", 0.0414, 0.6104, 0.9183], ["O", 0.9781, 0.9766, 0.9586], ["Al", 0.3875, 0.1071, 0.8508], ["O", 0.3449, 0.1571, 0.6429], ["O", 0.3578, 0.6725, 0.6426], ["Nd", 0.71, 0.3183, 0.7291], ["O", 0.9977, 0.7901, 0.8728], ["Nd", 0.9757, 0.7816, 0.9301], ["O", 0.4991, 0.5193, 0.6407], ["O", 0.31, 0.6858, 0.8973], ["O", 0.9114, 0.4011, 0.7672], ["Nd", 0.4402, 0.7855, 0.8528], ["Nd", 0.3447, 0.9491, 0.6854], ["O", 0.7771, 0.2883, 0.8352], ["Nd", 0.587, 0.301, 0.8017], ["Nd", 0.3211, 0.4018, 0.855], ["Al", 0.3778, 0.2088, 0.7358], ["O", 0.6985, 0.3336, 0.6401], ["O", 0.2682, 0.4619, 0.7791], ["Al", 0.3828, 0.3962, 0.7801], ["O", 0.233, 0.5763, 0.7171], ["O", 0.0739, 0.2747, 0.8359], ["O", 0.0766, 0.2433, 0.6961], ["O", 0.8127, 0.6494, 0.965], ["O", 0.9656, 0.9668, 0.6371], ["Nd", 0.8569, 0.1267, 0.8583], ["O", 0.0819, 0.9146, 0.7801], ["O", 0.7754, 0.5234, 0.8609], ["O", 0.1123, 0.406, 0.9044], ["O", 0.1683, 0.3484, 0.9601], ["Al", 0.7183, 0.3405, 0.8657], ["O", 0.521, 0.9981, 0.9572], ["O", 0.6548, 0.9215, 0.8778], ["O", 0.476, 0.6921, 0.7544], ["O", 0.9933, 0.6789, 0.8169], ["Nd", 0.338, 0.5261, 0.931], ["Al", 0.5063, 0.6695, 0.6554], ["O", 0.8178, 0.6758, 0.6385], ["Nd", 0.3182, 0.8565, 0.933], ["O", 0.9533, 0.1225, 0.7742], ["Al", 0.1292, 0.5651, 0.8926], ["Nd", 0.0272, 0.2875, 0.7411], ["O", 0.425, 0.0878, 0.8156], ["O", 0.7794, 0.1486, 0.7273], ["O", 0.2759, 0.235, 0.7616], ["Nd", 0.6538, 0.9537, 0.7565], ["Nd", 0.1068, 0.1201, 0.8046], ["O", 0.3387, 0.1735, 0.9586], ["Nd", 0.0108, 0.9127, 0.7295], ["Al", 0.8231, 0.826, 0.6535], ["O", 0.4569, 0.8755, 0.7179], ["Nd", 0.1302, 0.1631, 0.9281], ["O", 0.5072, 0.1891, 0.7573], ["Al", 0.4086, 0.699, 0.7204], ["Al", 0.6719, 0.6611, 0.9519], ["O", 0.0546, 0.5566, 0.8596], ["Nd", 0.727, 0.971, 0.9306], ["Nd", 0.0487, 0.4551, 0.8123], ["O", 0.1698, 0.829, 0.6451], ["O", 0.3206, 0.68, 0.9613], ["Nd", 0.9536, 0.6342, 0.6701], ["O", 0.4982, 0.6565, 0.6931], ["O", 0.1126, 0.7925, 0.7071], ["O", 0.2013, 0.6652, 0.7791], ["O", 0.179, 0.3167, 0.6397], ["O", 0.6985, 0.3458, 0.9593], ["O", 0.5195, 0.5005, 0.9591], ["Nd", 0.9071, 0.3719, 0.9357], ["O", 0.8661, 0.9258, 0.8301], ["O", 0.219, 0.0948, 0.8541], ["Nd", 0.5379, 0.3552, 0.6676], ["O", 0.9244, 0.0644, 0.9002], ["O", 0.7748, 0.8401, 0.7537], ["O", 0.3092, 0.9254, 0.8626], ["O", 0.8793, 0.6701, 0.7493], ["Nd", 0.6486, 0.6108, 0.7273], ["Nd", 0.7443, 0.7587, 0.8685], ["O", 0.7277, 0.7273, 0.9175], ["O", 0.8474, 0.1653, 0.9599], ["O", 0.0054, 0.4839, 0.6416], ["O", 0.2606, 0.0818, 0.7108], ["O", 0.8216, 0.1203, 0.6373], ["O", 0.1465, 0.8168, 0.9634], ["O", 0.486, 0.3655, 0.7178], ["O", 0.1885, 0.9788, 0.9112], ["O", 0.5167, 0.6203, 0.861], ["O", 0.3533, 0.3433, 0.9062], ["Al", 0.1623, 0.9412, 0.8749], ["O", 0.4595, 0.83, 0.8009], ["Nd", 0.0551, 0.6096, 0.7393], ["Nd", 0.2443, 0.8643, 0.8016], ["Nd", 0.1668, 0.47, 0.6719], ["O", 0.9551, 0.4345, 0.7017], ["O", 0.8656, 0.8269, 0.6895], ["O", 0.5716, 0.4877, 0.7759], ["Nd", 0.513, 0.2906, 0.9283], ["Al", 0.3555, 0.6507, 0.7862], ["Al", 0.9547, 0.6353, 0.8532], ["O", 0.5681, 0.1717, 0.69], ["O", 0.7423, 0.505, 0.6965], ["O", 0.3828, 0.3259, 0.815]]}, "structure_after_r2scan": {"lattice_angstrom": [[9.567, 5.524, 0.0], [-9.567, 5.524, 0.0], [0.0, 0.0, 46.677]], "sites_fractional": [["Ga", 0.9988, 0.4994, 0.6027], ["Ga", 0.1691, 0.8338, 0.6063], ["Ga", 0.9998, 0.9981, 0.5998], ["Ga", 0.1698, 0.3351, 0.6011], ["Ga", 0.3324, 0.6663, 0.6021], ["Ga", 0.3363, 0.1688, 0.6048], ["Ga", 0.5008, 0.5038, 0.6012], ["Ga", 0.6697, 0.8356, 0.6004], ["Ga", 0.5035, 0.0037, 0.5942], ["Ga", 0.6713, 0.3373, 0.6016], ["Ga", 0.8341, 0.6702, 0.6002], ["Ga", 0.8358, 0.1639, 0.6016], ["N", 0.1677, 0.6686, 0.589], ["N", 0.3339, 0.0015, 0.5891], ["N", 0.1699, 0.1662, 0.5883], ["N", 0.3348, 0.5029, 0.587], ["N", 0.5012, 0.8342, 0.5878], ["N", 0.5005, 0.3347, 0.5888], ["N", 0.6667, 0.6685, 0.5865], ["N", 0.8336, 0.9981, 0.5862], ["N", 0.6705, 0.17, 0.5868], ["N", 0.836, 0.5038, 0.5874], ["N", 0.0067, 0.8344, 0.5876], ["N", 0.0009, 0.3339, 0.5879], ["Ga", 0.1663, 0.6672, 0.5468], ["Ga", 0.3304, 0.9999, 0.546], ["Ga", 0.1675, 0.1669, 0.5462], ["Ga", 0.3334, 0.5002, 0.5456], ["Ga", 0.5, 0.8315, 0.545], ["Ga", 0.4996, 0.3333, 0.5465], ["Ga", 0.6667, 0.6664, 0.5453], ["Ga", 0.8335, 0.9999, 0.5451], ["Ga", 0.6691, 0.1691, 0.5448], ["Ga", 0.8343, 0.5009, 0.5458], ["Ga", 0.0014, 0.8333, 0.5461], ["Ga", 0.0005, 0.334, 0.5461], ["N", 0.0, 0.5, 0.5317], ["N", 0.1667, 0.8333, 0.5317], ["N", 0.0, 0.0, 0.5317], ["N", 0.1667, 0.3333, 0.5317], ["N", 0.3333, 0.6667, 0.5317], ["N", 0.3333, 0.1667, 0.5317], ["N", 0.5, 0.5, 0.5317], ["N", 0.6667, 0.8333, 0.5317], ["N", 0.5, 0.0, 0.5317], ["N", 0.6667, 0.3333, 0.5317], ["N", 0.8333, 0.6667, 0.5317], ["N", 0.8333, 0.1667, 0.5317], ["Ga", 0.0, 0.5, 0.4898], ["Ga", 0.1667, 0.8333, 0.4898], ["Ga", 0.0, 0.0, 0.4898], ["Ga", 0.1667, 0.3333, 0.4898], ["Ga", 0.3333, 0.6667, 0.4898], ["Ga", 0.3333, 0.1667, 0.4898], ["Ga", 0.5, 0.5, 0.4898], ["Ga", 0.6667, 0.8333, 0.4898], ["Ga", 0.5, 0.0, 0.4898], ["Ga", 0.6667, 0.3333, 0.4898], ["Ga", 0.8333, 0.6667, 0.4898], ["Ga", 0.8333, 0.1667, 0.4898], ["N", 0.1667, 0.6667, 0.4761], ["N", 0.3333, 1.0, 0.4761], ["N", 0.1667, 0.1667, 0.4761], ["N", 0.3333, 0.5, 0.4761], ["N", 0.5, 0.8333, 0.4761], ["N", 0.5, 0.3333, 0.4761], ["N", 0.6667, 0.6667, 0.4761], ["N", 0.8333, 1.0, 0.4761], ["N", 0.6667, 0.1667, 0.4761], ["N", 0.8333, 0.5, 0.4761], ["N", 0.0, 0.8333, 0.4761], ["N", 1.0, 0.3333, 0.4761], ["Ga", 0.1667, 0.6667, 0.4342], ["Ga", 0.3333, 1.0, 0.4342], ["Ga", 0.1667, 0.1667, 0.4342], ["Ga", 0.3333, 0.5, 0.4342], ["Ga", 0.5, 0.8333, 0.4342], ["Ga", 0.5, 0.3333, 0.4342], ["Ga", 0.6667, 0.6667, 0.4342], ["Ga", 0.8333, 1.0, 0.4342], ["Ga", 0.6667, 0.1667, 0.4342], ["Ga", 0.8333, 0.5, 0.4342], ["Ga", 0.0, 0.8333, 0.4342], ["Ga", 1.0, 0.3333, 0.4342], ["N", 0.0, 0.5, 0.4205], ["N", 0.1667, 0.8333, 0.4205], ["N", 0.0, 0.0, 0.4205], ["N", 0.1667, 0.3333, 0.4205], ["N", 0.3333, 0.6667, 0.4205], ["N", 0.3333, 0.1667, 0.4205], ["N", 0.5, 0.5, 0.4205], ["N", 0.6667, 0.8333, 0.4205], ["N", 0.5, 0.0, 0.4205], ["N", 0.6667, 0.3333, 0.4205], ["N", 0.8333, 0.6667, 0.4205], ["N", 0.8333, 0.1667, 0.4205], ["Ga", 0.0, 0.5, 0.3785], ["Ga", 0.1667, 0.8333, 0.3785], ["Ga", 0.0, 0.0, 0.3785], ["Ga", 0.1667, 0.3333, 0.3785], ["Ga", 0.3333, 0.6667, 0.3785], ["Ga", 0.3333, 0.1667, 0.3785], ["Ga", 0.5, 0.5, 0.3785], ["Ga", 0.6667, 0.8333, 0.3785], ["Ga", 0.5, 0.0, 0.3785], ["Ga", 0.6667, 0.3333, 0.3785], ["Ga", 0.8333, 0.6667, 0.3785], ["Ga", 0.8333, 0.1667, 0.3785], ["N", 0.1667, 0.6667, 0.3648], ["N", 0.3333, 1.0, 0.3648], ["N", 0.1667, 0.1667, 0.3648], ["N", 0.3333, 0.5, 0.3648], ["N", 0.5, 0.8333, 0.3648], ["N", 0.5, 0.3333, 0.3648], ["N", 0.6667, 0.6667, 0.3648], ["N", 0.8333, 1.0, 0.3648], ["N", 0.6667, 0.1667, 0.3648], ["N", 0.8333, 0.5, 0.3648], ["N", 0.0, 0.8333, 0.3648], ["N", 1.0, 0.3333, 0.3648], ["H", 0.3333, 1.0, 0.343], ["H", 0.1667, 0.1667, 0.343], ["H", 0.3333, 0.5, 0.343], ["H", 0.5, 0.8333, 0.343], ["H", 0.6667, 0.6667, 0.343], ["H", 0.6667, 0.1667, 0.343], ["H", 0.8333, 0.5, 0.343], ["H", 0.0, 0.8333, 0.343], ["H", 1.0, 0.3333, 0.343], ["Ga", 0.0023, 0.5012, 0.0082], ["Ga", 0.1624, 0.8325, 0.0016], ["Ga", 0.9934, 0.9938, 0.9973], ["Ga", 0.1683, 0.3345, 0.9976], ["Ga", 0.3346, 0.6705, 0.999], ["Ga", 0.3316, 0.1633, 0.9971], ["Ga", 0.4975, 0.4956, 0.9991], ["Ga", 0.6616, 0.8301, 0.0031], ["Ga", 0.506, 0.0012, 0.9965], ["Ga", 0.6701, 0.3328, 0.996], ["Ga", 0.8324, 0.6656, 0.0033], ["Ga", 0.8328, 0.1639, 0.9981], ["N", 0.1683, 0.6677, 0.0151], ["N", 0.3363, 0.9999, 0.0121], ["N", 0.1641, 0.1642, 0.0116], ["N", 0.334, 0.5011, 0.0125], ["N", 0.4973, 0.8353, 0.0143], ["N", 0.5015, 0.331, 0.0116], ["N", 0.6614, 0.6609, 0.0151], ["N", 0.8318, 0.999, 0.0135], ["N", 0.6685, 0.168, 0.0122], ["N", 0.8322, 0.4965, 0.0142], ["N", 0.9973, 0.834, 0.015], ["N", 0.0007, 0.3317, 0.0131], ["Ga", 0.1691, 0.6688, 0.0567], ["Ga", 0.3355, 0.0013, 0.0544], ["Ga", 0.1665, 0.1658, 0.0541], ["Ga", 0.3337, 0.5003, 0.0547], ["Ga", 0.4992, 0.8345, 0.0555], ["Ga", 0.5002, 0.3327, 0.0543], ["Ga", 0.6648, 0.6655, 0.0563], ["Ga", 0.8341, 0.0003, 0.0552], ["Ga", 0.6664, 0.1665, 0.0542], ["Ga", 0.8307, 0.4985, 0.0565], ["Ga", 0.0, 0.8348, 0.056], ["Ga", 0.0001, 0.3304, 0.0559], ["N", 0.0, 0.5, 0.0694], ["N", 0.1667, 0.8333, 0.0694], ["N", 0.0, 0.0, 0.0694], ["N", 0.1667, 0.3333, 0.0694], ["N", 0.3333, 0.6667, 0.0694], ["N", 0.3333, 0.1667, 0.0694], ["N", 0.5, 0.5, 0.0694], ["N", 0.6667, 0.8333, 0.0694], ["N", 0.5, 0.0, 0.0694], ["N", 0.6667, 0.3333, 0.0694], ["N", 0.8333, 0.6667, 0.0694], ["N", 0.8333, 0.1667, 0.0694], ["Ga", 0.0, 0.5, 0.1113], ["Ga", 0.1667, 0.8333, 0.1113], ["Ga", 0.0, 0.0, 0.1113], ["Ga", 0.1667, 0.3333, 0.1113], ["Ga", 0.3333, 0.6667, 0.1113], ["Ga", 0.3333, 0.1667, 0.1113], ["Ga", 0.5, 0.5, 0.1113], ["Ga", 0.6667, 0.8333, 0.1113], ["Ga", 0.5, 0.0, 0.1113], ["Ga", 0.6667, 0.3333, 0.1113], ["Ga", 0.8333, 0.6667, 0.1113], ["Ga", 0.8333, 0.1667, 0.1113], ["N", 0.1667, 0.6667, 0.125], ["N", 0.3333, 1.0, 0.125], ["N", 0.1667, 0.1667, 0.125], ["N", 0.3333, 0.5, 0.125], ["N", 0.5, 0.8333, 0.125], ["N", 0.5, 0.3333, 0.125], ["N", 0.6667, 0.6667, 0.125], ["N", 0.8333, 1.0, 0.125], ["N", 0.6667, 0.1667, 0.125], ["N", 0.8333, 0.5, 0.125], ["N", 0.0, 0.8333, 0.125], ["N", 1.0, 0.3333, 0.125], ["Ga", 0.1667, 0.6667, 0.1669], ["Ga", 0.3333, 1.0, 0.1669], ["Ga", 0.1667, 0.1667, 0.1669], ["Ga", 0.3333, 0.5, 0.1669], ["Ga", 0.5, 0.8333, 0.1669], ["Ga", 0.5, 0.3333, 0.1669], ["Ga", 0.6667, 0.6667, 0.1669], ["Ga", 0.8333, 1.0, 0.1669], ["Ga", 0.6667, 0.1667, 0.1669], ["Ga", 0.8333, 0.5, 0.1669], ["Ga", 0.0, 0.8333, 0.1669], ["Ga", 1.0, 0.3333, 0.1669], ["N", 0.0, 0.5, 0.1806], ["N", 0.1667, 0.8333, 0.1806], ["N", 0.0, 0.0, 0.1806], ["N", 0.1667, 0.3333, 0.1806], ["N", 0.3333, 0.6667, 0.1806], ["N", 0.3333, 0.1667, 0.1806], ["N", 0.5, 0.5, 0.1806], ["N", 0.6667, 0.8333, 0.1806], ["N", 0.5, 0.0, 0.1806], ["N", 0.6667, 0.3333, 0.1806], ["N", 0.8333, 0.6667, 0.1806], ["N", 0.8333, 0.1667, 0.1806], ["Ga", 0.0, 0.5, 0.2226], ["Ga", 0.1667, 0.8333, 0.2226], ["Ga", 0.0, 0.0, 0.2226], ["Ga", 0.1667, 0.3333, 0.2226], ["Ga", 0.3333, 0.6667, 0.2226], ["Ga", 0.3333, 0.1667, 0.2226], ["Ga", 0.5, 0.5, 0.2226], ["Ga", 0.6667, 0.8333, 0.2226], ["Ga", 0.5, 0.0, 0.2226], ["Ga", 0.6667, 0.3333, 0.2226], ["Ga", 0.8333, 0.6667, 0.2226], ["Ga", 0.8333, 0.1667, 0.2226], ["N", 0.1667, 0.6667, 0.2363], ["N", 0.3333, 1.0, 0.2363], ["N", 0.1667, 0.1667, 0.2363], ["N", 0.3333, 0.5, 0.2363], ["N", 0.5, 0.8333, 0.2363], ["N", 0.5, 0.3333, 0.2363], ["N", 0.6667, 0.6667, 0.2363], ["N", 0.8333, 1.0, 0.2363], ["N", 0.6667, 0.1667, 0.2363], ["N", 0.8333, 0.5, 0.2363], ["N", 0.0, 0.8333, 0.2363], ["N", 1.0, 0.3333, 0.2363], ["H", 0.3333, 1.0, 0.2581], ["H", 0.1667, 0.1667, 0.2581], ["H", 0.3333, 0.5, 0.2581], ["H", 0.5, 0.8333, 0.2581], ["H", 0.6667, 0.6667, 0.2581], ["H", 0.6667, 0.1667, 0.2581], ["H", 0.8333, 0.5, 0.2581], ["H", 0.0, 0.8333, 0.2581], ["H", 1.0, 0.3333, 0.2581], ["Nd", 0.1381, 0.1533, 0.6673], ["Nd", 0.8172, 0.7556, 0.7928], ["O", 0.7519, 0.2639, 0.8913], ["O", 0.6393, 0.797, 0.9645], ["O", 0.2405, 0.5756, 0.8383], ["O", 0.6632, 0.8187, 0.6413], ["Nd", 0.7936, 0.2564, 0.6717], ["O", 0.5028, 0.2325, 0.869], ["O", 0.0061, 0.5883, 0.919], ["O", 0.9714, 0.9725, 0.9582], ["Al", 0.3532, 0.1109, 0.8509], ["O", 0.3389, 0.167, 0.6449], ["O", 0.3549, 0.6705, 0.6416], ["Nd", 0.7207, 0.3579, 0.7296], ["O", 0.9671, 0.7835, 0.8747], ["Nd", 0.9663, 0.7727, 0.9301], ["O", 0.5057, 0.526, 0.6406], ["O", 0.2816, 0.7073, 0.8985], ["O", 0.9196, 0.4212, 0.7653], ["Nd", 0.415, 0.7786, 0.8559], ["Nd", 0.3358, 0.979, 0.6858], ["O", 0.7351, 0.293, 0.8295], ["Nd", 0.5571, 0.2988, 0.8015], ["Nd", 0.2662, 0.3934, 0.859], ["Al", 0.3966, 0.2417, 0.7375], ["O", 0.6835, 0.3372, 0.6401], ["O", 0.29, 0.5048, 0.7844], ["Al", 0.4066, 0.4448, 0.7872], ["O", 0.2272, 0.5975, 0.7155], ["O", 0.0407, 0.2611, 0.8302], ["O", 0.0651, 0.2754, 0.6933], ["O", 0.8041, 0.6492, 0.9649], ["O", 0.9746, 0.9862, 0.6392], ["Nd", 0.8358, 0.0945, 0.8568], ["O", 0.0733, 0.9249, 0.7829], ["O", 0.7362, 0.5135, 0.8635], ["O", 0.1164, 0.4202, 0.9007], ["O", 0.1716, 0.3494, 0.9586], ["Al", 0.691, 0.3288, 0.8637], ["O", 0.5223, 0.996, 0.9567], ["O", 0.6372, 0.9086, 0.8815], ["O", 0.4661, 0.7287, 0.7518], ["O", 0.9556, 0.6767, 0.8185], ["Nd", 0.3256, 0.531, 0.9277], ["Al", 0.5057, 0.6737, 0.6547], ["O", 0.8321, 0.6999, 0.6388], ["Nd", 0.3138, 0.8648, 0.9352], ["O", 0.0115, 0.1307, 0.7624], ["Al", 0.1081, 0.5708, 0.8913], ["Nd", 0.0162, 0.307, 0.7384], ["O", 0.3621, 0.0969, 0.8136], ["O", 0.7831, 0.1774, 0.7251], ["O", 0.3292, 0.2836, 0.7676], ["Nd", 0.6347, 0.9744, 0.7487], ["Nd", 0.1467, 0.1529, 0.8008], ["O", 0.3342, 0.1666, 0.9576], ["Nd", 0.0018, 0.9383, 0.7341], ["Al", 0.8265, 0.8438, 0.6546], ["O", 0.4603, 0.8951, 0.7117], ["Nd", 0.1217, 0.1588, 0.9287], ["O", 0.5235, 0.2061, 0.7563], ["Al", 0.4035, 0.7167, 0.7165], ["Al", 0.6668, 0.6653, 0.9516], ["O", 0.0052, 0.5407, 0.8608], ["Nd", 0.726, 0.9689, 0.9299], ["Nd", 0.0281, 0.4601, 0.8139], ["O", 0.1799, 0.8388, 0.6457], ["O", 0.3201, 0.6831, 0.9604], ["Nd", 0.961, 0.6625, 0.6722], ["O", 0.4962, 0.6657, 0.6923], ["O", 0.1182, 0.8239, 0.7079], ["O", 0.1865, 0.6773, 0.78], ["O", 0.1849, 0.3379, 0.64], ["O", 0.6926, 0.3439, 0.9566], ["O", 0.511, 0.5043, 0.9568], ["Nd", 0.8845, 0.3503, 0.9296], ["O", 0.7994, 0.8851, 0.8331], ["O", 0.1852, 0.097, 0.8566], ["Nd", 0.5366, 0.3667, 0.6697], ["O", 0.9237, 0.0908, 0.8999], ["O", 0.7642, 0.8642, 0.7524], ["O", 0.2744, 0.922, 0.8588], ["O", 0.8739, 0.6894, 0.7478], ["Nd", 0.6647, 0.6462, 0.7239], ["Nd", 0.6946, 0.7217, 0.8702], ["O", 0.7318, 0.7379, 0.918], ["O", 0.8473, 0.1671, 0.9589], ["O", 0.9938, 0.4976, 0.6423], ["O", 0.2681, 0.1256, 0.712], ["O", 0.8141, 0.1317, 0.6392], ["O", 0.1354, 0.8112, 0.9636], ["O", 0.5113, 0.3994, 0.7207], ["O", 0.1717, 0.9703, 0.9114], ["O", 0.4627, 0.6045, 0.8721], ["O", 0.3297, 0.336, 0.9065], ["Al", 0.1324, 0.9364, 0.8753], ["O", 0.4328, 0.8325, 0.8053], ["Nd", 0.0558, 0.637, 0.7397], ["Nd", 0.2037, 0.853, 0.8079], ["Nd", 0.1593, 0.4911, 0.6706], ["O", 0.9528, 0.4676, 0.7015], ["O", 0.8573, 0.8411, 0.6912], ["O", 0.5931, 0.5342, 0.7835], ["Nd", 0.4978, 0.2994, 0.9271], ["Al", 0.3514, 0.6851, 0.7822], ["Al", 0.9146, 0.6274, 0.8546], ["O", 0.5728, 0.1975, 0.6917], ["O", 0.7431, 0.53, 0.6938], ["O", 0.3781, 0.3563, 0.8209]]}, "definitions": "The barrier for holes is the channel's valence edge less the insulator's, and that for electrons is the insulator's conduction edge less the channel's. By our own rule, the glass's valence edge passes over one filled level for every 20 anions, which in oxides usually puts it 0.2 to 0.7 eV under the highest, and with nitrogen can put it further. Its conduction edge passes over up to as many empty levels that are spread over fewer than ten atoms.", "run_times": ["r²SCAN and HSE06 on the channel's crystal in our DFT code (4 atoms): 11 s on 16 vCPUs (Intel Xeon).", "melt, quench and vibrations of the glass with PET-MAD, 6 runs (100 atoms): 1,075 to 3,062 s each on 4 vCPUs (AMD EPYC, Intel Xeon).", "r²SCAN relaxation of the glass in our DFT code, 6 runs (100 atoms): 158 to 390 s each on 16 vCPUs (AMD EPYC, Intel Xeon).", "levels of the glass in our DFT code, once with HSE06 and twice with dielectric-dependent PBE0, 6 runs (100 atoms): 225 to 413 s each on 16 vCPUs (AMD EPYC, Intel Xeon).", "melt and quench of the insulator on the channel with PET-MAD, 10 runs (277 atoms): 815 to 1,832 s each on 16 vCPUs (AMD EPYC, Intel Xeon).", "r²SCAN relaxation of the stack in our DFT code, 10 runs (367 atoms): 494 to 1,113 s each on 16 vCPUs (Intel Xeon)."]}